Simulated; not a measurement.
{"formula": "BiGaIr2S6", "space_group": "P2_1/m", "property": "point defect", "of": {"defect": "N on S's site", "site": ["S", "2e", 0.0499, 0.25, 0.7963]}, "method": {"name": "HSE06 supercell at one k-point, with the atoms held where r²SCAN left them after a search in PBEsol, and corrected for its size", "program": "VASP 6.6.1, with our DFT code for the band gap and the permittivities, and pydefect 0.10.1 for the correction"}, "notes": ["Only the nearest neighbours are listed, so longer bonds may be left out."], "caution": "Some of these results are doubtful; see the notes after them.", "structure": {"cell": {"a": 10.56, "b": 3.683, "c": 11.565, "beta": 116.24}, "sites": [["Bi", "2e", 0.0995, 0.25, 0.372], ["Ga", "2e", 0.6623, 0.25, 0.9211], ["Ir", "2e", 0.2516, 0.25, 0.7526], ["Ir", "2e", 0.4572, 0.25, 0.3532], ["S", "2e", 0.0499, 0.25, 0.7963], ["S", "2e", 0.2537, 0.25, 0.1446], ["S", "2e", 0.4587, 0.25, 0.7228], ["S", "2e", 0.6322, 0.25, 0.5699], ["S", "2e", 0.6399, 0.25, 0.107], ["S", "2e", 0.8554, 0.25, 0.3917]], "relaxed_in": "r²SCAN", "starting_structure": "a calculated one from the Open Quantum Materials Database"}, "values": {"host_band_gap_eV": 1.65, "stable_charges": [0, -1], "transition_levels": [{"charges": "0/-1", "above_valence_band_eV": 0.16, "below_conduction_band_eV": 1.48}]}, "ground_state": {"method": "r²SCAN", "program": "our DFT code", "energy_above_hull_meV_per_atom": 28, "magnetic_order": "none"}, "notes_on_the_results": {"notes": ["Charges from +1 to −1 were calculated, in a supercell of 60 atoms whose images lie 10.6 Å apart. There, at one mean-value k-point, away from Γ, VASP relaxed twelve defect structures with PBEsol, and then, with r²SCAN, the best at each charge that the defect held. A relaxation stops, often at its first step in the second functional, once it is predicted to gain under 4 meV more in the first or 8 meV in the second, and that gain is counted. One that runs out of steps may have up to 50 meV left. The size correction (after Kumagai and Oba) uses a static permittivity of 13 to 26 by axis. Of three sites it is on the one that is lowest at a charge of −1, by 0.52 and 1.23 eV in PBEsol. Its other charges were started only there, and on another site its levels may differ. Of the six sites that S has, only three were calculated.", "VASP then ran HSE06 on three of the defect's structures and on the perfect cell, with the atoms held. Those are the states that were stable in r²SCAN or might become so, and the hybrid hasn't tested any other charge. The valence-band top is the perfect cell's highest level, moved by r²SCAN's step from its k-point to the true top, and the gap of 1.6 eV is HSE06's by our DFT code. These values leave out spin–orbit coupling, which narrows the ground state's gap by 0.07 eV.", "As the Fermi level rises through the gap, the defect's charge goes from 0 to −1. (0/−1) lies 0.16 eV above the valence-band top and 1.48 eV below the conduction-band bottom. No positive state was found to be stable in the gap.", "Counting from the valence-band top, the study from r²SCAN's energies, in the same gap, has (0/−1) shallow, about 0.039 eV from the valence-band top by a hydrogen-like model.", "At a charge of −1, it has 1 Ir at 2.13 Å and 2 Bi at 2.16 Å, where S had 1 Ir at 2.40 Å and 2 Bi at 2.64 Å, and lies 0.4 Å off the site. At a charge of 0, with one unpaired electron and 53% of the atoms' spin on one Ir and one N, it has 1 Ir at 2.09 Å and 2 Bi at 2.18 Å, where S had 1 Ir at 2.40 Å and 2 Bi at 2.64 Å, and lies 0.4 Å off the site.", "At a charge of 0, HSE06 leaves a force of 0.7 eV/Å, net of any in the perfect cell, on an atom, so that state might gain up to some tenths of an eV by relaxing.", "The remaining notes are on the crystal's structure and ground state.", "Spin–orbit coupling narrows the gap in r²SCAN little, if at all. In our tests on such compounds of Pb, Bi or Po, that gap was typically 20 to 30% narrower than HSE06's, which may itself be too wide."], "on_the_method": {"known_error": "Only two deep acceptors' levels were checked, which were 0.06 and 0.13 eV deeper than measured."}}, "run_times": {"this_property": ["Our DFT code, r²SCAN single point (20 atoms, 24 k-points): 22 s on 4 vCPUs (AMD EPYC).", "Our DFT code, r²SCAN single point (20 atoms, 100 k-points): 16 s on 16 vCPUs (AMD EPYC).", "Our DFT code, HSE06 single point with band energies (20 atoms, 48 k-points, bands at 4 k-points): 3.1 min on 32 vCPUs (AMD EPYC).", "Our DFT code, r²SCAN single point with band energies (20 atoms, 70 k-points, bands at 4 k-points): 10 s on 16 vCPUs (AMD EPYC).", "Our DFT code, r²SCAN DFPT Γ-point phonons, permittivity and Born charges with their ground state (20 atoms, 70 k-points, further k-points of its own for the field's response): 3.5 min on 16 vCPUs (AMD EPYC).", "pydefect, finite-size charge corrections, 13 runs: 2 to 4 s each on 4 vCPUs (AMD EPYC), summing to 34 s.", "Its runs, timed or not, include those on the perfect crystal, and the semilocal search for the defect's structures."]}}